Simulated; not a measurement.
{"material": "amorphous AlN on monolayer MoS₂", "family": "amorphous insulators on monolayer channels", "design": {"channel": "MoS2", "host": "Al", "guest": null, "share": 0.3, "nitrogen": 1}, "what": "one periodic stack of amorphous AlN and monolayer MoS₂, with two interfaces", "formula": "Al79Mo12H8N81OS24", "method": "A stack is periodic, with one perfect trigonal prismatic sheet of 12 formula units between the two faces of a film of the insulator. The film was melted and quenched alone by the learned potential PET-MAD, with every mass set to 25 u, and four hydrogens on each face, which extra anions balance (two H₂O in an oxide). Restraints kept it within 21 Å, the anions apart, and each hydrogen on an anion near its face. That potential, with D3's dispersion, laid the sheet on the film and set the stack's height. Then r²SCAN+rVV10 relaxed its atoms for up to about eight steps at Γ, and r²SCAN at one other k-point lined up the sheet and the film's middle by the potentials at their atoms. The insulator's edges are medians over 6 cells of the glass alone, which PET-MAD quenched and r²SCAN relaxed. They are from PBE0 with 1/ε∞ of exact exchange, in one snapshot of PET-MAD's zero-point and 300 K vibrations. The sheet is cut from the 2H crystal, as r²SCAN+rVV10 relaxes that. Its edges are the free sheet's in HSE06, each moved as spin–orbit coupling moves r²SCAN's. The code is our DFT code, but for the crystal, the spin–orbit shifts and the glass's ε∞, which are VASP's.", "check_against_measurements": {"summary": "This method failed its check, against 20 barriers for holes by photoemission on MoS₂ and WS₂ of one or more layers. A change of insulator was 1.31 eV off (root mean square), where 0.5 was allowed and predicting no change gives 1.28. The values were 1.0 eV off, and the worst, one each of TiO₂ and ZnO, 2.5 eV. Three changes of channel on silica were 0.95 eV off, against 0.57. Six conduction edges by internal photoemission were from 0.4 eV too low to 1.4 eV too high. These figures are from before hydrogen was tethered to the anions in the melt. The channel's gap, which the barrier for electrons subtracts, is unchecked, as are the density, the permittivity and the bonds.", "properties": {}}, "caveats": ["The barriers rest on the dipoles of the film's faces, which the potential and the assumed amount of hydrogen set, and the standard errors leave that out. The potential feels no long-range field, and nothing keeps a film unpolarised. So a stack's barriers are for the film's middle, between faces whose own can differ by 2 eV. An insulator that is grown on a sheet may meet it quite differently, and its screening of the sheet's gap isn't included.", "A stack has a gap if r²SCAN gives it over 0.3 eV at its one k-point. The others are averaged in, and the mean is unsound if they are the majority.", "By our own rule, a cell is partly crystallised if its cations' strongest Bragg peak is over half a perfect crystal's. Glassy ones have 0.15 to 0.4 of it, and some lie between.", "The hybrid's gaps of these glasses can miss those of real films by about 2 eV either way. Silica's is 9.9 eV against a measured 8.9 (Afanas'ev and Stesmans, 2000).", "The quick quench leaves defects in some films, such as molecules of water, or silicon with under four anions."], "this_stack": {"electron_barrier_ev": 1.925, "hole_barrier_ev": -0.375, "r2scan_gap_at_one_k_point_ev": 0.131}, "mean_of_all_stacks": {"electron_barrier_ev": 1.31, "hole_barrier_ev": 0.24, "percent_with_a_gap": 68.75}, "partly_crystallised": false, "strongest_bragg_peak_of_the_cations": 0.402, "closest_pair_across_without_hydrogen": {"atoms": "S–Al", "angstrom": 2.84}, "hydrogens_on_no_anion": 0, "quench_ps": 13.8, "structure_from_learned_potential": {"lattice_angstrom": [[11.0, 0.0, 0.0], [-5.5, 9.526, 0.0], [0.0, 0.0, 27.308]], "sites_fractional": [["Mo", 0.1635, 0.6611, 0.0545], ["S", 0.8287, 0.3288, 0.9943], ["S", 0.8243, 0.3228, 0.1076], ["Mo", 0.328, 0.9942, 0.0517], ["S", 0.0001, 0.6647, 0.9992], ["S", 0.9939, 0.6624, 0.1099], ["Mo", 0.1619, 0.1607, 0.0507], ["S", 0.8289, 0.8252, 0.9944], ["S", 0.8267, 0.8288, 0.1085], ["Mo", 0.3273, 0.4932, 0.0522], ["S", 0.9949, 0.1615, 0.9937], ["S", 0.9926, 0.1577, 0.1061], ["Mo", 0.4947, 0.8274, 0.0515], ["S", 0.1614, 0.4961, 0.9959], ["S", 0.1594, 0.4899, 0.1102], ["Mo", 0.4947, 0.3273, 0.0511], ["S", 0.1609, 0.9927, 0.9946], ["S", 0.163, 0.9973, 0.1089], ["Mo", 0.6612, 0.6602, 0.0517], ["S", 0.3285, 0.3289, 0.9942], ["S", 0.3282, 0.3261, 0.1082], ["Mo", 0.8268, 0.9923, 0.0502], ["S", 0.4936, 0.6596, 0.9949], ["S", 0.4941, 0.6611, 0.1082], ["Mo", 0.6604, 0.1596, 0.0502], ["S", 0.3261, 0.8254, 0.9956], ["S", 0.3314, 0.8309, 0.1096], ["Mo", 0.8271, 0.4932, 0.0526], ["S", 0.4931, 0.1599, 0.9938], ["S", 0.4959, 0.1615, 0.108], ["Mo", 0.9952, 0.83, 0.053], ["S", 0.6619, 0.4945, 0.9949], ["S", 0.6597, 0.4931, 0.1088], ["Mo", 0.9933, 0.3267, 0.0516], ["S", 0.6598, 0.9922, 0.9935], ["S", 0.6625, 0.9951, 0.1076], ["Al", 0.7355, 0.6896, 0.6815], ["N", 0.3412, 0.1272, 0.8473], ["N", 0.0794, 0.9215, 0.5781], ["N", 0.6106, 0.4376, 0.7669], ["Al", 0.8072, 0.5287, 0.5854], ["Al", 0.7802, 0.5159, 0.3291], ["Al", 0.1349, 0.1983, 0.7422], ["N", 0.9743, 0.588, 0.3366], ["N", 0.6888, 0.3418, 0.3675], ["N", 0.6286, 0.3488, 0.4868], ["N", 0.7849, 0.6041, 0.4193], ["Al", 0.1156, 0.6408, 0.7895], ["Al", 0.6485, 0.2963, 0.7512], ["Al", 0.6549, 0.3589, 0.6634], ["Al", 0.9638, 0.6147, 0.4056], ["Al", 0.6358, 0.4085, 0.4212], ["N", 0.9282, 0.4469, 0.2078], ["Al", 0.2186, 0.9565, 0.8267], ["N", 0.1834, 0.5248, 0.8078], ["N", 0.1156, 0.206, 0.82], ["Al", 0.9264, 0.7888, 0.6118], ["N", 0.0914, 0.8121, 0.4013], ["N", 0.4211, 0.0686, 0.4314], ["N", 0.6512, 0.6657, 0.5012], ["N", 0.0368, 0.8977, 0.8512], ["N", 0.8967, 0.5865, 0.5251], ["Al", 0.5391, 0.2309, 0.3131], ["Al", 0.0172, 0.8849, 0.7053], ["Al", 0.6818, 0.791, 0.8036], ["N", 0.2237, 0.78, 0.2964], ["Al", 0.7861, 0.0626, 0.613], ["Al", 0.5925, 0.5243, 0.2681], ["N", 0.5332, 0.0572, 0.5333], ["Al", 0.7929, 0.5966, 0.771], ["Al", 0.7972, 0.3553, 0.2531], ["N", 0.1546, 0.1174, 0.4166], ["Al", 0.0145, 0.3061, 0.5661], ["Al", 0.9836, 0.0181, 0.8144], ["Al", 0.8165, 0.4007, 0.4993], ["N", 0.9351, 0.5866, 0.8083], ["Al", 0.6546, 0.7624, 0.561], ["N", 0.5295, 0.0719, 0.2851], ["N", 0.4895, 0.7759, 0.2974], ["N", 0.1334, 0.6271, 0.7173], ["N", 0.2991, 0.8175, 0.6017], ["Al", 0.3506, 0.5756, 0.557], ["N", 0.1059, 0.1994, 0.5439], ["N", 0.8429, 0.2509, 0.2941], ["Al", 0.5387, 0.5344, 0.612], ["Al", 0.296, 0.2246, 0.5678], ["N", 0.2536, 0.5261, 0.358], ["N", 0.4145, 0.448, 0.8425], ["Al", 0.1881, 0.1082, 0.3186], ["Al", 0.4199, 0.7035, 0.3613], ["N", 0.3669, 0.1842, 0.3372], ["Al", 0.2318, 0.9474, 0.617], ["Al", 0.4477, 0.894, 0.7921], ["N", 0.415, 0.4298, 0.5581], ["N", 0.4156, 0.4627, 0.2849], ["Al", 0.058, 0.3354, 0.806], ["N", 0.9869, 0.5016, 0.4512], ["N", 0.8464, 0.8955, 0.3894], ["N", 0.447, 0.3787, 0.4317], ["Al", 0.5928, 0.0479, 0.6957], ["N", 0.7823, 0.9643, 0.5568], ["N", 0.2021, 0.5185, 0.2598], ["N", 0.6042, 0.0182, 0.6295], ["Al", 0.0044, 0.3442, 0.4564], ["Al", 0.2424, 0.4034, 0.3056], ["Al", 0.4611, 0.8285, 0.632], ["Al", 0.5367, 0.9966, 0.4097], ["Al", 0.5899, 0.4743, 0.8337], ["Al", 0.4037, 0.6093, 0.2566], ["Al", 0.9516, 0.574, 0.6926], ["N", 0.7679, 0.0905, 0.7252], ["Al", 0.5249, 0.1803, 0.8454], ["N", 0.7275, 0.6791, 0.3171], ["Al", 0.7889, 0.0243, 0.4063], ["Al", 0.7558, 0.1062, 0.7952], ["Al", 0.9537, 0.1662, 0.2769], ["Al", 0.2938, 0.2638, 0.8402], ["Al", 0.7024, 0.7002, 0.3865], ["Al", 0.3694, 0.5671, 0.8111], ["N", 0.6544, 0.3563, 0.858], ["N", 0.1854, 0.365, 0.4478], ["N", 0.8796, 0.2771, 0.8329], ["Al", 0.6576, 0.7962, 0.2745], ["N", 0.3688, 0.1386, 0.6142], ["Al", 0.5317, 0.4587, 0.4998], ["Al", 0.9718, 0.0044, 0.5427], ["Al", 0.7124, 0.0683, 0.513], ["N", 0.3072, 0.2475, 0.7209], ["N", 0.813, 0.385, 0.7072], ["Al", 0.4598, 0.4265, 0.7251], ["Al", 0.9006, 0.2686, 0.6928], ["N", 0.8887, 0.6909, 0.7167], ["N", 0.6764, 0.0589, 0.3654], ["Al", 0.5645, 0.7614, 0.4675], ["Al", 0.0795, 0.6195, 0.5041], ["N", 0.0559, 0.9294, 0.3077], ["N", 0.9995, 0.0057, 0.7478], ["Al", 0.8006, 0.2532, 0.3628], ["N", 0.2548, 0.8389, 0.791], ["Al", 0.4754, 0.1567, 0.4916], ["Al", 0.1964, 0.5005, 0.7328], ["Al", 0.257, 0.8216, 0.7171], ["N", 0.8024, 0.9756, 0.2836], ["N", 0.6704, 0.4074, 0.274], ["Al", 0.5526, 0.1511, 0.5938], ["N", 0.4415, 0.733, 0.5174], ["Al", 0.0148, 0.928, 0.4206], ["N", 0.9031, 0.5702, 0.9016], ["Al", 0.1337, 0.6416, 0.6032], ["Al", 0.5002, 0.7305, 0.7328], ["N", 0.9271, 0.2366, 0.6276], ["Al", 0.8304, 0.6929, 0.4867], ["N", 0.3821, 0.8413, 0.3819], ["Al", 0.0933, 0.2376, 0.3901], ["Al", 0.088, 0.7958, 0.3316], ["N", 0.8733, 0.2639, 0.5132], ["N", 0.4922, 0.6824, 0.611], ["Al", 0.1461, 0.5859, 0.315], ["N", 0.0563, 0.3158, 0.7345], ["Al", 0.353, 0.4817, 0.4136], ["Al", 0.3524, 0.1377, 0.685], ["N", 0.7383, 0.67, 0.8285], ["N", 0.5779, 0.0828, 0.8036], ["N", 0.6823, 0.3432, 0.5989], ["Al", 0.8413, 0.4273, 0.8504], ["Al", 0.8294, 0.957, 0.7135], ["N", 0.2211, 0.8131, 0.4949], ["N", 0.4993, 0.7625, 0.8056], ["N", 0.9747, 0.8904, 0.4878], ["N", 0.6546, 0.9604, 0.4565], ["N", 0.5863, 0.6641, 0.2252], ["Al", 0.6858, 0.0594, 0.2988], ["Al", 0.3515, 0.1829, 0.4034], ["N", 0.8835, 0.8863, 0.6594], ["N", 0.4442, 0.8586, 0.7103], ["Al", 0.8809, 0.8862, 0.322], ["Al", 0.0715, 0.4125, 0.2144], ["Al", 0.906, 0.7007, 0.8542], ["N", 0.3802, 0.5426, 0.7367], ["O", 0.8019, 0.9765, 0.8198], ["N", 0.1064, 0.2216, 0.3218], ["N", 0.2977, 0.133, 0.5099], ["N", 0.5831, 0.4882, 0.6715], ["Al", 0.1976, 0.2178, 0.4792], ["Al", 0.2701, 0.8727, 0.426], ["Al", 0.4106, 0.8988, 0.311], ["N", 0.5219, 0.6663, 0.407], ["N", 0.2026, 0.9363, 0.6866], ["Al", 0.1518, 0.9327, 0.5145], ["N", 0.9715, 0.6308, 0.6264], ["N", 0.0363, 0.2359, 0.2185], ["N", 0.1464, 0.5181, 0.5599], ["N", 0.6842, 0.7792, 0.7324], ["N", 0.922, 0.2207, 0.4048], ["N", 0.5383, 0.1843, 0.7004], ["Al", 0.3846, 0.8602, 0.5327], ["N", 0.7377, 0.6605, 0.598], ["H", 0.0264, 0.1711, 0.1909], ["H", 0.6153, 0.6844, 0.1896], ["H", 0.2028, 0.7799, 0.2601], ["H", 0.9305, 0.5259, 0.1883], ["H", 0.9999, 0.6029, 0.9162], ["H", 0.0581, 0.9389, 0.886], ["H", 0.8749, 0.2296, 0.8659], ["H", 0.8369, 0.5404, 0.9308]]}, "structure_after_r2scan": {"lattice_angstrom": [[11.0, 0.0, 0.0], [-5.5, 9.526, 0.0], [0.0, 0.0, 27.308]], "sites_fractional": [["Mo", 0.1599, 0.6299, 0.058], ["S", 0.8246, 0.2975, 0.9978], ["S", 0.8209, 0.292, 0.1125], ["Mo", 0.3237, 0.9623, 0.0554], ["S", 0.996, 0.631, 0.0027], ["S", 0.9904, 0.6319, 0.1134], ["Mo", 0.1582, 0.1294, 0.0544], ["S", 0.8244, 0.7939, 0.9975], ["S", 0.8227, 0.7972, 0.1122], ["Mo", 0.3232, 0.4609, 0.0557], ["S", 0.9909, 0.1303, 0.9971], ["S", 0.9891, 0.1252, 0.1102], ["Mo", 0.4905, 0.7957, 0.055], ["S", 0.157, 0.4638, 0.9995], ["S", 0.1556, 0.4593, 0.1144], ["Mo", 0.4904, 0.2956, 0.0551], ["S", 0.1572, 0.9617, 0.9977], ["S", 0.1585, 0.965, 0.1127], ["Mo", 0.6573, 0.6285, 0.0552], ["S", 0.3248, 0.297, 0.9976], ["S", 0.3234, 0.2939, 0.1126], ["Mo", 0.8227, 0.9613, 0.0536], ["S", 0.4895, 0.6274, 0.9981], ["S", 0.4899, 0.6287, 0.1117], ["Mo", 0.657, 0.1286, 0.0542], ["S", 0.322, 0.7939, 0.9988], ["S", 0.3279, 0.799, 0.1137], ["Mo", 0.8236, 0.4614, 0.0566], ["S", 0.4892, 0.1285, 0.9977], ["S", 0.4915, 0.1293, 0.1121], ["Mo", 0.9914, 0.7984, 0.056], ["S", 0.6584, 0.4623, 0.9985], ["S", 0.6561, 0.4619, 0.1131], ["Mo", 0.989, 0.2949, 0.0555], ["S", 0.6554, 0.9613, 0.9968], ["S", 0.6583, 0.9628, 0.1117], ["Al", 0.736, 0.6963, 0.6807], ["N", 0.3423, 0.1365, 0.8463], ["N", 0.0788, 0.926, 0.5772], ["N", 0.6109, 0.438, 0.7679], ["Al", 0.8088, 0.5353, 0.5846], ["Al", 0.7819, 0.5235, 0.3284], ["Al", 0.1355, 0.2048, 0.7425], ["N", 0.9762, 0.594, 0.3353], ["N", 0.6894, 0.3484, 0.3661], ["N", 0.6295, 0.3548, 0.4858], ["N", 0.7864, 0.6104, 0.4187], ["Al", 0.1161, 0.6488, 0.7887], ["Al", 0.6472, 0.2966, 0.7499], ["Al", 0.6556, 0.3656, 0.6628], ["Al", 0.9648, 0.621, 0.4044], ["Al", 0.6374, 0.415, 0.4202], ["N", 0.9305, 0.4542, 0.2063], ["Al", 0.2195, 0.9668, 0.8243], ["N", 0.1845, 0.5331, 0.8067], ["N", 0.1157, 0.214, 0.8194], ["Al", 0.9274, 0.7951, 0.6114], ["N", 0.0919, 0.8184, 0.3998], ["N", 0.4219, 0.0741, 0.43], ["N", 0.6524, 0.6709, 0.5006], ["N", 0.038, 0.9067, 0.8502], ["N", 0.8976, 0.5923, 0.5243], ["Al", 0.5414, 0.2374, 0.3116], ["Al", 0.0173, 0.8907, 0.7051], ["Al", 0.682, 0.799, 0.8024], ["N", 0.2254, 0.7854, 0.2948], ["Al", 0.788, 0.068, 0.6119], ["Al", 0.5964, 0.5322, 0.2671], ["N", 0.5342, 0.0635, 0.5322], ["Al", 0.7921, 0.5993, 0.7702], ["Al", 0.8026, 0.3645, 0.2535], ["N", 0.1562, 0.1236, 0.4151], ["Al", 0.0154, 0.3113, 0.5646], ["Al", 0.9829, 0.026, 0.8142], ["Al", 0.8176, 0.4068, 0.4979], ["N", 0.9356, 0.5935, 0.8083], ["Al", 0.6548, 0.7679, 0.5599], ["N", 0.5315, 0.0773, 0.283], ["N", 0.4889, 0.779, 0.2968], ["N", 0.1341, 0.6337, 0.7168], ["N", 0.2996, 0.824, 0.601], ["Al", 0.3513, 0.5811, 0.5563], ["N", 0.1067, 0.2047, 0.543], ["N", 0.8455, 0.2584, 0.294], ["Al", 0.54, 0.5391, 0.6117], ["Al", 0.2955, 0.2297, 0.5667], ["N", 0.2559, 0.5317, 0.3571], ["N", 0.4157, 0.4573, 0.8423], ["Al", 0.19, 0.1135, 0.317], ["Al", 0.4209, 0.7091, 0.3607], ["N", 0.3684, 0.1883, 0.3356], ["Al", 0.2313, 0.9534, 0.616], ["Al", 0.4497, 0.9053, 0.7887], ["N", 0.4162, 0.4357, 0.5576], ["N", 0.4187, 0.4676, 0.2832], ["Al", 0.0586, 0.344, 0.8055], ["N", 0.9862, 0.5067, 0.45], ["N", 0.8483, 0.9022, 0.3881], ["N", 0.4492, 0.3849, 0.43], ["Al", 0.5941, 0.0544, 0.694], ["N", 0.7834, 0.9695, 0.556], ["N", 0.2053, 0.5225, 0.2586], ["N", 0.6058, 0.0235, 0.6282], ["Al", 0.0054, 0.3498, 0.455], ["Al", 0.2477, 0.4106, 0.3053], ["Al", 0.4621, 0.8343, 0.6298], ["Al", 0.5367, 0.0006, 0.4088], ["Al", 0.5911, 0.4816, 0.8343], ["Al", 0.4067, 0.6151, 0.2553], ["Al", 0.9521, 0.58, 0.6919], ["N", 0.7684, 0.0974, 0.7244], ["Al", 0.5271, 0.1932, 0.8444], ["N", 0.73, 0.6859, 0.3164], ["Al", 0.7892, 0.0301, 0.4049], ["Al", 0.7576, 0.1159, 0.7941], ["Al", 0.9561, 0.1731, 0.2767], ["Al", 0.2947, 0.2732, 0.8392], ["Al", 0.7048, 0.7069, 0.3858], ["Al", 0.3711, 0.5764, 0.8104], ["N", 0.6549, 0.3662, 0.8617], ["N", 0.1866, 0.3708, 0.4471], ["N", 0.88, 0.2861, 0.8329], ["Al", 0.6587, 0.8022, 0.2757], ["N", 0.3682, 0.1444, 0.6132], ["Al", 0.5325, 0.4647, 0.4989], ["Al", 0.9728, 0.0098, 0.5419], ["Al", 0.7134, 0.0739, 0.5118], ["N", 0.3082, 0.2527, 0.7216], ["N", 0.8135, 0.3905, 0.7066], ["Al", 0.4612, 0.432, 0.7256], ["Al", 0.902, 0.2749, 0.692], ["N", 0.8887, 0.6962, 0.7167], ["N", 0.676, 0.0646, 0.3643], ["Al", 0.5659, 0.767, 0.4668], ["Al", 0.0802, 0.6252, 0.5027], ["N", 0.0578, 0.9353, 0.3055], ["N", 0.0006, 0.0119, 0.7479], ["Al", 0.8008, 0.2589, 0.3624], ["N", 0.2552, 0.8474, 0.7896], ["Al", 0.4756, 0.1623, 0.4903], ["Al", 0.1975, 0.5078, 0.7329], ["Al", 0.2568, 0.828, 0.7158], ["N", 0.8038, 0.9826, 0.2828], ["N", 0.6745, 0.4157, 0.2728], ["Al", 0.5531, 0.158, 0.5926], ["N", 0.4449, 0.74, 0.5174], ["Al", 0.0164, 0.9348, 0.4195], ["N", 0.9045, 0.5834, 0.9019], ["Al", 0.1339, 0.6491, 0.6016], ["Al", 0.5005, 0.7376, 0.7322], ["N", 0.9291, 0.2418, 0.6267], ["Al", 0.8315, 0.6985, 0.4857], ["N", 0.3817, 0.846, 0.3807], ["Al", 0.0947, 0.2432, 0.3887], ["Al", 0.0899, 0.8019, 0.3301], ["N", 0.874, 0.2697, 0.5119], ["N", 0.4928, 0.6874, 0.6107], ["Al", 0.1489, 0.5918, 0.3139], ["N", 0.0573, 0.3226, 0.7344], ["Al", 0.3543, 0.4868, 0.4127], ["Al", 0.3522, 0.1439, 0.6841], ["N", 0.7387, 0.6774, 0.8269], ["N", 0.5804, 0.0984, 0.8009], ["N", 0.683, 0.3502, 0.5984], ["Al", 0.8408, 0.4359, 0.851], ["Al", 0.8304, 0.9639, 0.713], ["N", 0.2218, 0.8187, 0.4938], ["N", 0.5003, 0.7732, 0.8044], ["N", 0.9756, 0.8963, 0.4868], ["N", 0.6549, 0.9652, 0.4553], ["N", 0.5905, 0.673, 0.2248], ["Al", 0.6888, 0.0677, 0.2977], ["Al", 0.3534, 0.1892, 0.402], ["N", 0.8847, 0.8923, 0.6595], ["N", 0.4456, 0.8679, 0.7109], ["Al", 0.8839, 0.8938, 0.3209], ["Al", 0.0724, 0.4172, 0.2141], ["Al", 0.9063, 0.7099, 0.8527], ["N", 0.3816, 0.5494, 0.7373], ["O", 0.8017, 0.9852, 0.8191], ["N", 0.1102, 0.2287, 0.32], ["N", 0.2979, 0.1385, 0.509], ["N", 0.5846, 0.495, 0.6719], ["Al", 0.1975, 0.2223, 0.4779], ["Al", 0.2703, 0.8791, 0.4245], ["Al", 0.4123, 0.9033, 0.3095], ["N", 0.523, 0.6715, 0.4062], ["N", 0.2024, 0.943, 0.6857], ["Al", 0.1527, 0.9385, 0.5135], ["N", 0.9727, 0.6377, 0.626], ["N", 0.0271, 0.2368, 0.2155], ["N", 0.1476, 0.5252, 0.5589], ["N", 0.6843, 0.7862, 0.7316], ["N", 0.9234, 0.2261, 0.4034], ["N", 0.5383, 0.1896, 0.6985], ["Al", 0.3861, 0.8666, 0.5312], ["N", 0.7385, 0.6662, 0.5983], ["H", 0.9608, 0.1692, 0.19], ["H", 0.6298, 0.702, 0.1907], ["H", 0.2044, 0.7859, 0.2584], ["H", 0.9444, 0.5494, 0.197], ["H", 0.0016, 0.6195, 0.9164], ["H", 0.0609, 0.9478, 0.885], ["H", 0.8768, 0.2379, 0.8655], ["H", 0.837, 0.5533, 0.9306]]}, "definitions": "The barrier for holes is the channel's valence edge less the insulator's, and that for electrons is the insulator's conduction edge less the channel's. By our own rule, the glass's valence edge passes over one filled level for every 20 anions, which in oxides usually puts it 0.2 to 0.7 eV under the highest, and with nitrogen can put it further. Its conduction edge passes over up to as many empty levels that are spread over fewer than ten atoms.", "run_times": ["r²SCAN and HSE06 on the channel in our DFT code, 2 runs (3 to 12 atoms): 8 to 30 s each on 16 vCPUs (AMD EPYC, Intel Xeon).", "melt, quench and vibrations of the glass with PET-MAD, 6 runs (142 atoms): 3,089 to 3,964 s each on 4 vCPUs (AMD EPYC).", "r²SCAN relaxation of the glass in our DFT code, 6 runs (142 atoms): 77 to 174 s each on 16 vCPUs (AMD EPYC, Intel Xeon).", "levels of the glass in our DFT code, once with HSE06 and twice with dielectric-dependent PBE0, 6 runs (142 atoms): 147 to 551 s each on 16 vCPUs (AMD EPYC, Intel Xeon).", "melt and quench of the film with PET-MAD, 16 runs (169 atoms): 2,270 to 3,282 s each on 4 vCPUs (AMD EPYC).", "relaxation of the sheet on the film with PET-MAD and D3, 16 runs (205 atoms): 475 to 1,348 s each on 4 vCPUs (AMD EPYC).", "r²SCAN+rVV10 relaxation of the stack in our DFT code, 16 runs (205 atoms): 54 to 188 s each on 16 vCPUs (AMD EPYC, Intel Xeon)."]}